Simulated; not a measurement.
{"formula": "C3H10BaNO9P3", "space_group": "P-1", "property": "effective masses", "method": {"name": "r²SCAN+rVV10 without spin–orbit coupling or phonons, as the bare bands' conductivity masses, averaged over each edge's carriers at 300 K", "program": "The DFT code and BoltzTraP2 26.3.1", "known_error": "We have no test on bands as narrow as its holes', whose masses depend strongly on the functional, and whose real carriers often hop as small polarons, while in our tests the electrons' masses of 12 semiconductors were 8% off HSE06's."}, "notes": ["A carrier's mass is the harmonic mean over directions.", "The distance to the next band is the least at one k-point, among the states within 0.1 eV of the edge.", "A density-of-states mass gives the effective density of states at 300 K, and can lie under the conductivity mass where a band isn't parabolic.", "Values are capped at 50 mₑ. A heavier mass is only rough, and the interpolation's noise can make it far too light.", "Coordinates of k are in the reciprocal axes of the conventional cell.", "The remaining notes are on the crystal's structure and ground state.", "The gap in r²SCAN+rVV10 is typically 20 to 30% too narrow, by our tests."], "values": {"electron_mass_mₑ": 2.8, "electron_masses_by_direction_mₑ": {"at 12° from b": 1.8, "at 25° from [10−1]": 3.8, "at 20° from [101]": 4.1}, "electron_density_of_states_mass_mₑ": 2.1, "effective_density_of_conduction_states_at_300_K_per_cm3": 7.6e+19, "conduction_bottom_at": "Γ", "distance_to_the_next_conduction_band_eV": 0.23, "hole_mass_mₑ": 22, "hole_masses_by_direction_mₑ": {"at 7° from c": 11, "at 2° from [1−10]": 32, "at 23° from [110]": "over 50"}, "hole_density_of_states_mass_mₑ": 14, "effective_density_of_valence_states_at_300_K_per_cm3": 1.3e+21, "valence_top_at": "zone-boundary point k = (0, 0.5, −0.5)", "distance_to_the_next_valence_band_eV": 0.0}, "structure": {"cell": {"a": 7.608, "b": 8.37, "c": 9.108, "alpha": 101.88, "beta": 96.12, "gamma": 107.34}, "sites": [["Ba", "2i", 0.1053, 0.2756, 0.4435], ["C", "2i", 0.0834, 0.7164, 0.1298], ["C", "2i", 0.3546, 0.6646, 0.0233], ["C", "2i", 0.4055, 0.8411, 0.2915], ["P", "2i", 0.0161, 0.1102, 0.8154], ["P", "2i", 0.2922, 0.6646, 0.8233], ["P", "2i", 0.3736, 0.6849, 0.4077], ["O", "2i", 0.0675, 0.0963, 0.6602], ["O", "2i", 0.1079, 0.6937, 0.8001], ["O", "2i", 0.1312, 0.0514, 0.1705], ["O", "2i", 0.186, 0.6486, 0.4557], ["O", "2i", 0.1985, 0.1665, 0.9389], ["O", "2i", 0.3059, 0.4972, 0.7307], ["O", "2i", 0.3734, 0.5089, 0.304], ["O", "2i", 0.4592, 0.8231, 0.8067], ["O", "2i", 0.4555, 0.2362, 0.4673], ["N", "2i", 0.2908, 0.787, 0.1337], ["H", "2i", 0.0221, 0.6531, 0.0107], ["H", "2i", 0.0577, 0.6237, 0.1999], ["H", "2i", 0.1741, 0.1255, 0.0351], ["H", "2i", 0.2926, 0.5354, 0.039], ["H", "2i", 0.314, 0.9011, 0.1005], ["H", "2i", 0.3741, 0.9523, 0.3545], ["H", "2i", 0.4476, 0.1152, 0.7207], ["H", "2i", 0.4979, 0.8006, 0.7043], ["H", "2i", 0.5043, 0.5044, 0.2871], ["H", "2i", 0.5066, 0.7022, 0.0529]], "relaxed_in": "r²SCAN+rVV10", "starting_structure": "a measured one from the Crystallography Open Database"}, "ground_state": {"method": "r²SCAN+rVV10", "program": "dft", "energy_above_hull_meV_per_atom": 116, "magnetic_order": "none"}, "notes_on_the_results": {"notes": ["Holes, whose edge lies at the zone-boundary point k = (0, 0.5, −0.5): 11.3 mₑ at 7° from c, 31.7 at 2° from [1−10] and 59 at 23° from [110], with a harmonic mean of 21.9. Their density-of-states mass, with all bands and valleys, is 14.0 mₑ. At the edge's own wavevector, the next band lies 0.05 eV lower. Among the states within 0.1 eV of the edge, that vertical distance falls to zero."]}, "run_times": {"this_property": ["r²SCAN+rVV10 single point with band energies, 5 runs (54 atoms, 18 k-points): from 24 s (bands at 71 k-points) to 58 s (bands at 320 k-points) on 16 vCPUs (AMD EPYC), summing to 3.5 min.", "BoltzTraP2, band interpolation and Boltzmann transport (54 atoms, 11 bands, 393 irreducible k-points): 6 s on 4 vCPUs (Intel Xeon).", "Together these used 56 vCPU-minutes."]}}